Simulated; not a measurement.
{"formula": "UIn3", "space_group": "Pm-3m", "property": "altermagnetism and spin splitting", "method": {"name": "r²SCAN", "program": "dft", "known_error": "Its classing of a given order agreed with a second analysis for all 137 antiferromagnets in our tests, so it is as sure as the calculated order and structure."}, "notes": ["These values belong to the calculated collinear order, which may well not be the real one, and another order would have others.", "In the calculated order, spins are opposed in all of the U–U pairs at 4.63 Å and in none at 6.55 Å. The real crystal's pattern can be another.", "The values leave out spin–orbit coupling.", "The remaining notes are on the crystal's structure and ground state.", "A partly filled 5f shell has several states in r²SCAN, and a calculation can end in one that is up to 0.1 eV per atom above the lowest, with another gap and another ranking of the magnetic orders. In our tests, r²SCAN's volumes for metals with moments on uranium ran from 4% too small to 7% too large.", "The moments on uranium are the spins alone, without the orbital moment, which opposes the spin and is usually as large or larger. The real moments on uranium, and their order, may be quite different, and in many such metals they vanish.", "DFT can miss strong correlation in the 5f bands of uranium, so the real states at the Fermi level may be quite different.", "r²SCAN can give a metal moments that are too large, or that the real one lacks, and can choose the wrong order."], "values": {"is_altermagnet": false, "largest_spin_moment_within_a_sphere_μB": 2.56}, "measured": ["Measured: ordered moment 1 μB (for U).", "Measured: ordered moment 1 μB (AuCu3 type, for U, neutron diffraction or Mössbauer)."], "structure": {"cell": {"a": 4.63}, "sites": [["U", "1a", 0, 0, 0], ["In", "3c", 0, 0.5, 0.5]], "relaxed_in": "r²SCAN", "starting_structure": "a measured one from the Crystallography Open Database"}, "ground_state": {"method": "r²SCAN", "program": "dft", "energy_above_hull_meV_per_atom": 0, "magnetic_order": "antiferromagnetic"}, "notes_on_the_results": {"notes": ["It isn't an altermagnet, since a translation takes one spin's atoms to the other's, which makes the two spins' bands the same at every k-point. None of the orders that were searched is one."]}}